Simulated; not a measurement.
{"material": "P6₃/mmc Ru(10-11) on P6/mmm YCo₅(10-10)", "family": "joints between two conductors", "design": {"substrate": "YCo5", "film": "Ru", "fit": 1}, "method": "One abrupt interface between two stoichiometric slabs in vacuum, at 0 K, with the film strained to the substrate. Indices are on the axes of each space group's standard setting. Each crystal was relaxed beforehand in r²SCAN+rVV10 in VASP. The learned potential PET-MAD ranked its faces and endings, and with D3 chose the arrangement, and but for magnetic metals and some other magnets set the film's thinning and inner displacements and each slab's far face, which DFT holds as they are. r²SCAN+rVV10 in our DFT code (PAW, 480 eV, dipole correction) relaxed up to 6 Å on each side of the interface, and the same atoms of each slab alone, for up to three pairs of endings. The values are those of the pair with the highest work of separation less the cost of its two cuts, which is the potential's less what the bare slabs gain in DFT.", "check_against_measurements": {"summary": "The works were compared with published values for 30 pairs. The 6 pairs of solid elements, whose values rest on estimated surface energies, were 0.27 J/m² off (root mean square), but the 24 of a metal on a carbide, nitride or boride, mostly measured as liquid drops and then raised by 28% (the median by which the solid metals' calculated surface energies exceed their liquids' measured surface tensions), were 1.3 J/m² too high on average, and their differences hardly beat predicting none (1.15 against 1.26 J/m²). The work functions of 41 faces, nearly all of elements, were 0.31 eV off, and 0.11 eV too low on average. Works between other compounds, and the distance, are unchecked. About a fifth of the library was added after this comparison: most of its magnets, ordered alloys and semimetals, every crystal of over 24 atoms, and those with Pr, Nd or a noble gas.", "properties": {"work of separation": {"bar": "missed, with an error in a change of 1.18 J/m², against a bar of 0.45 and 1.44 for predicting no change", "least_change_taken_as_resolved": "1.45 J/m²"}, "contact potential": {"bar": "missed, with an error in a change of 0.41 eV, against a bar of 0.30 and 0.82 for predicting no change", "least_change_taken_as_resolved": "0.45 eV"}}}, "warnings": ["r²SCAN often makes a magnetic metal's moments too large, as it may YCo₅'s.", "Nothing tests how far the two crystals would react in time, or whether this interface could be grown. Other faces, endings or oxygen contents can give very different values."], "substrate": {"formula": "YCo5", "space_group": "P6/mmm", "lattice_lengths_A": [4.921, 4.921, 3.888], "face": "(10-10)", "cells_in_the_ending": 1, "outer_planes_before_relaxing": "Co, Co₂ at 0.7 Å, Co at 1.4 Å, YCo at 2.8 Å", "on_the_relaxed_bare_face": "each element's outermost atom lies at a depth of 0.0 Å for Co and 2.7 Å for Y", "bare_work_function_eV": 4.86}, "film": {"formula": "Ru", "space_group": "P6_3/mmc", "lattice_lengths_A": [2.699, 2.699, 4.267], "face": "(10-11)", "cells_in_the_ending": 1, "outer_planes_before_relaxing": "Ru, Ru at 0.3 Å, Ru at 2.1 Å, Ru at 2.4 Å", "note": "The lattice lengths are the unstrained crystal's, and the bare levels the strained film's.", "bare_work_function_eV": 5.07}, "fit": "3 cells of Ru(10-11) on 2 of YCo₅(10-10), with [01-1-1] along [1-213], in 38.3 Å² and 72 atoms; the film is strained by +1.1% and −4.0% in the plane and +1.1% along its normal", "values": {"work_of_separation_J_per_m2": 4.67, "shortest_distance_across_A": 2.27, "contact_potential_eV": 0.21}, "standard_errors": {}, "definitions": {"work_of_separation_J_per_m2": "The energy to part the interface into two relaxed slabs, with the film still strained.", "shortest_distance_across_A": "The shortest distance between an atom of the substrate and one of the film.", "contact_potential_eV": "The film's work function less the substrate's, on the bare faces that join."}, "search": ["the learned potential PET-MAD, with D3's dispersion, relaxed 32 placings of 2 pairs of endings, and has a work of separation of 4.74 J/m² for this one", "YCo₅ ends, before relaxing and in one cell of its face, in Co, Co₂ at 0.7 Å, Co at 1.4 Å, YCo at 2.8 Å", "Ru ends, before relaxing and in one cell of its face, in Ru, Ru at 0.3 Å, Ru at 2.1 Å, Ru at 2.4 Å", "the potential has no spin, and was given Ni in place of Co", "in the search, magnetic YCo₅ kept its bulk's structure throughout"], "other_endings": ["in the same DFT with YCo₅ ending in YCo, Co at 1.4 Å, Co₂ at 2.1 Å, Co at 2.8 Å, which ranks 0.69 J/m² behind: contact potential +1.73 eV and work of separation 3.98 J/m², with a bare work function of 3.33 eV for YCo₅ and Ru–Co nearest across (its joined cell's furthest atom, of Ru, moved 0.12 Å)"], "bonding": "shortest distance across 2.27 Å (Ru–Co, the film's atom first); contacts within 1.17 times their covalent radii and 0.7 Å of both atoms' shortest: Ru–Co 54.9 per nm² at 2.27–3.16 Å", "magnetism": ["bulk YCo₅ is ferromagnetic, with 0.5 µB on Y (opposed) and 1.7 to 1.8 µB on Co and 7.8 µB for each formula unit, which came lowest from 10 collinear starts in VASP's r²SCAN before it was relaxed, by 117 meV for each magnetic atom; longer and non-collinear orders weren't tried, and the real crystal's may differ", "in our DFT code's spheres, which differ from VASP's, its magnetic atoms nearest the interface have 1.8 to 1.9 µB on Co, against 2.0 to 2.1 µB on Co at the bare face; inside the slab they have 1.8 to 1.9 µB on Co", "with spins started as in the bulk, the joined cell has 50.1 µB, and its parts 49.9"], "moments_of_the_structures_atoms_bohr_magnetons": [-0.21, 1.94, 1.77, 1.84, 1.85, 1.84, -0.24, 1.87, 1.83, 1.87, 1.88, 1.82, -0.19, 1.92, 1.89, 1.93, 1.91, 1.79, -0.21, 1.94, 1.81, 1.84, 1.85, 1.8, -0.25, 1.87, 1.86, 1.87, 1.88, 1.86, -0.21, 1.92, 1.92, 1.93, 1.91, 1.8, -0.02, -0.02, -0.02, -0.01, 0.01, -0.01, 0.0, 0.0, -0.07, -0.09, 0.17, 0.22, 0.02, -0.01, -0.0, -0.0, -0.01, -0.01, 0.0, -0.01, -0.08, -0.04, 0.08, 0.38, 0.02, -0.02, -0.0, -0.0, 0.01, -0.01, 0.0, -0.0, -0.07, -0.04, 0.16, 0.22], "structure": {"cell_A": [[3.888, 4.921, 0.0], [-3.888, 4.921, 0.0], [0.0, 0.0, 38.4]], "symbols": "Y Co Co Co Co Co Y Co Co Co Co Co Y Co Co Co Co Co Y Co Co Co Co Co Y Co Co Co Co Co Y Co Co Co Co Co Ru Ru Ru Ru Ru Ru Ru Ru Ru Ru Ru Ru Ru Ru Ru Ru Ru Ru Ru Ru Ru Ru Ru Ru Ru Ru Ru Ru Ru Ru Ru Ru Ru Ru Ru Ru", "substrate_atoms": 36, "positions_from_the_learned_potential_A": [[0.0, 2.46, 7.51], [-1.94, 4.92, 7.51], [0.0, 0.0, 8.93], [-1.94, 6.15, 9.64], [1.94, 3.69, 9.64], [-0.0, 2.46, 10.35], [0.0, 0.0, 11.77], [1.94, 2.46, 11.77], [-0.0, 2.46, 13.19], [1.94, 3.69, 13.9], [-1.94, 6.15, 13.9], [-0.0, 4.92, 14.61], [-0.0, 2.46, 16.03], [-1.94, 4.92, 16.03], [-0.0, 0.0, 17.45], [-1.94, 6.15, 18.16], [1.94, 3.69, 18.16], [-0.0, 2.46, 18.87], [-0.0, 7.38, 7.51], [1.94, 4.92, 7.51], [-0.0, 4.92, 8.93], [1.94, 6.15, 9.64], [-1.94, 3.69, 9.64], [0.0, 7.38, 10.35], [-0.0, 4.92, 11.77], [-1.94, 2.46, 11.77], [-0.0, 7.38, 13.19], [-1.94, 3.69, 13.9], [1.94, 6.15, 13.9], [-0.0, 9.84, 14.61], [0.0, 7.38, 16.03], [1.94, 4.92, 16.03], [-0.0, 4.92, 17.45], [1.94, 6.15, 18.16], [-1.94, 3.69, 18.16], [-0.0, 7.38, 18.87], [0.01, 3.94, 30.89], [1.31, 6.21, 30.63], [0.01, 7.74, 28.92], [0.02, 5.1, 28.62], [1.31, 6.6, 26.85], [1.31, 3.96, 26.53], [0.02, 5.46, 24.8], [1.31, 7.73, 24.47], [1.32, 4.31, 22.78], [0.02, 6.57, 22.37], [-2.51, 3.19, 20.67], [1.28, 5.46, 20.35], [2.61, 3.94, 30.89], [0.02, 1.29, 30.63], [-1.28, 2.82, 28.92], [2.61, 5.1, 28.62], [0.02, 1.68, 26.85], [0.02, 8.88, 26.53], [2.61, 5.46, 24.81], [0.02, 2.81, 24.49], [0.02, 9.2, 22.67], [2.6, 6.55, 22.39], [0.02, 3.26, 20.91], [0.02, 0.45, 20.22], [-2.58, 3.94, 30.89], [-1.28, 6.21, 30.63], [1.31, 2.82, 28.92], [-2.58, 5.1, 28.62], [-1.28, 6.6, 26.85], [-1.28, 3.96, 26.53], [-2.58, 5.46, 24.81], [-1.28, 7.73, 24.47], [-1.29, 4.31, 22.77], [-2.57, 6.55, 22.39], [-1.35, 8.11, 20.68], [-1.26, 5.46, 20.34]], "relaxed_positions_A": [[0.0, 2.46, 7.51], [-1.94, 4.92, 7.51], [0.0, 0.0, 8.93], [-1.94, 6.15, 9.64], [1.94, 3.69, 9.64], [0.0, 2.46, 10.35], [0.0, 0.0, 11.77], [1.94, 2.46, 11.77], [0.0, 2.46, 13.19], [1.95, 3.72, 13.93], [-1.94, 6.17, 13.91], [0.0, 5.01, 14.64], [0.0, 2.52, 15.97], [-1.92, 4.97, 16.1], [0.0, 0.03, 17.48], [-2.05, 6.26, 18.19], [2.05, 3.8, 18.34], [-0.0, 2.64, 18.59], [0.0, 7.38, 7.51], [1.94, 4.92, 7.51], [0.0, 4.92, 8.93], [1.94, 6.15, 9.64], [-1.94, 3.69, 9.64], [0.0, 7.38, 10.35], [0.0, 4.92, 11.77], [-1.94, 2.46, 11.77], [0.0, 7.38, 13.19], [-1.95, 3.72, 13.93], [1.94, 6.17, 13.91], [0.0, 9.83, 14.64], [0.0, 7.39, 16.12], [1.92, 4.97, 16.1], [0.0, 4.96, 17.71], [2.05, 6.26, 18.19], [-2.05, 3.8, 18.34], [0.01, 7.19, 18.8], [0.01, 3.88, 30.89], [1.31, 6.15, 30.63], [0.01, 7.68, 28.91], [0.01, 5.04, 28.62], [1.31, 6.54, 26.84], [1.31, 3.9, 26.52], [0.01, 5.39, 24.8], [1.31, 7.67, 24.46], [1.31, 4.23, 22.74], [0.01, 6.51, 22.39], [-2.56, 3.1, 20.71], [1.29, 5.36, 20.37], [2.6, 3.88, 30.89], [0.01, 1.23, 30.63], [-1.28, 2.76, 28.91], [2.61, 5.04, 28.62], [0.01, 1.61, 26.84], [0.01, 8.82, 26.52], [2.61, 5.39, 24.8], [0.01, 2.75, 24.48], [0.01, 9.15, 22.66], [2.6, 6.49, 22.39], [0.01, 3.11, 20.81], [0.01, 0.47, 20.15], [-2.58, 3.88, 30.89], [-1.28, 6.15, 30.63], [1.31, 2.76, 28.91], [-2.58, 5.04, 28.62], [-1.28, 6.54, 26.84], [-1.28, 3.9, 26.52], [-2.58, 5.39, 24.8], [-1.28, 7.67, 24.46], [-1.29, 4.23, 22.74], [-2.57, 6.49, 22.39], [-1.31, 8.02, 20.71], [-1.26, 5.36, 20.36]], "largest_force_eV_per_A": 0.052}, "run_times": ["structure search with the learned potential PET-MAD and D3 (72 atoms): 117 s on 16 vCPUs (Intel Xeon).", "r²SCAN+rVV10 relaxation of a slab in our DFT code, 5 runs (36 to 72 atoms): 44 to 1,909 s each on 16 vCPUs (AMD EPYC).", "r²SCAN+rVV10 single point of a slab in our DFT code, 2 runs (72 atoms): 485 to 512 s each on 60 vCPUs (Intel Xeon).", "r²SCAN+rVV10 single point of a slab in our DFT code, 3 runs (36 atoms): 50 to 154 s each on 16 vCPUs (AMD EPYC)."]}